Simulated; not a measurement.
{"formula": "CaSc2O4", "space_group": "Fd-3m", "property": "large polarons", "method": {"name": "r²SCAN, by Fröhlich's model and Feynman's solution of it, from the band masses, the Born charges and the vibrations at Γ", "program": "dft", "known_error": "In our tests on six simple semiconductors and halides, the electrons' coupling lay within 20% of the value that follows from measurements in five (listed by Devreese, arXiv:cond-mat/0004497) and was half of it in CuCl (whose measured phonon we took from memory), and holes, edges of d or f bands and compounds of Pb, Bi or Po weren't tested."}, "notes": ["Masses are in electron masses, at the polar phonons' energy from each band edge, and α is the Fröhlich coupling. The model leaves out short-range forces, which can trap a carrier whatever its α.", "The remaining notes are on the crystal's structure and ground state.", "The gap in r²SCAN is typically 20 to 30% too narrow, by our tests."], "caution": "Some of these results are doubtful; see the notes after them.", "structure": {"origin_choice": 2, "cell": {"a": 9.068}, "sites": [["Ca", "8a", 0.125, 0.125, 0.125], ["Sc", "16d", 0.5, 0.5, 0.5], ["O", "32e", 0.2662, 0.2662, 0.2662]], "relaxed_in": "r²SCAN", "starting_structure": "a calculated one from the Open Quantum Materials Database"}, "values": {"electron_frohlich_coupling": 2.59, "electron_polaron_binding_meV": 208, "electron_polaron_mass_m_e": 1.6, "hole_frohlich_coupling": 3.82, "hole_polaron_binding_meV": 312, "hole_polaron_mass_m_e": 4.7, "mean_longitudinal_polar_phonon_meV": 77}, "ground_state": {"method": "r²SCAN", "program": "dft", "energy_above_hull_meV_per_atom": 25, "magnetic_order": "none"}, "notes_on_the_results": {"notes": ["ε∞ is 3.78 and ε₀ is 16.3, and 1/ε∞ − 1/ε₀, as a mean over directions, is 0.203. The longitudinal polar modes that screen most lie between 54 and 83 meV.", "Electrons, at Γ: the conductivity mass is 0.92, and α uses ⟨√m⟩² = 0.92, over 2 bands. Summed over the polar modes, α is 2.59, and with a mean phonon of 77 meV the length √(ħ/2mω) is 7.3 Å. The polaron is bound by 208 meV, and its mass is 1.6. The bands' mixing, which is left out, would make the polaron heavier.", "Holes, at X: the conductivity mass is 1.7, and α uses ⟨√m⟩² = 2.0, over 2 bands. Summed over the polar modes, α is 3.82, and with a mean phonon of 77 meV the length √(ħ/2mω) is 5.0 Å. The polaron is bound by 312 meV, and its mass is 4.7. The bands' mixing, which is left out, would make the polaron heavier. By direction and band, the masses run from about 0.80 to 4.6 or more, so one mass stands for them only roughly. So heavy a carrier, with so short a length, may really be a small polaron, which this model doesn't describe.", "The remaining notes are on the crystal's structure and ground state.", "The crystal lies 25 meV per atom above another structure of this formula, a measured one (COD 1528585) in space group Pnma."]}, "run_times": {"this_property": ["r²SCAN DFPT Γ-point phonons, permittivity and Born charges with their ground state (14 atoms, 4×4×4 k-mesh, further k-points of its own for the field's response): 21 s on 16 vCPUs (AMD EPYC).", "r²SCAN single point with band energies, 2 runs (14 atoms, 4×4×4 k-mesh): 14 s (bands at 49 k-points) and 14 s (bands at 56 k-points) on 4 vCPUs (AMD EPYC).", "Together these used 7.5 vCPU-minutes."]}}